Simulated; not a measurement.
{"formula": "Nb3Ge", "space_group": "Pm-3n", "property": "sound speeds, the Debye temperature, and rough estimates of the thermal conductivity", "method": {"name": "Christoffel's equation for sound, starting from the crystal as relaxed in vdW-DF-cx", "program": "VASP 6.6.1", "run_in": "vdW-DF-cx", "by_quantity": ["Debye temperature, longitudinal speed of sound, transverse speed of sound: vdW-DF-cx, from the elastic constants"], "in_general": "The elastic constants, from strained cells in the ground state's own method, give the speeds and the Debye temperature. Cahill's model gives the conductivity of a glass, and Slack's formula a rough one for the crystal, with no scattering calculated and the anharmonicity guessed from Poisson's ratio. In our test on 51 measured crystals, with r²SCAN's elastic constants, Slack's was typically off by a factor of 2.6, either way. The ground state's own program gives the stresses. Our own scripts fit the elastic constants to them, and apply the published formulas."}, "values": {"longitudinal_sound_speed_of_a_polycrystal_in_km/s": 5.61, "shear_sound_speed_of_a_polycrystal_in_km/s": 2.74, "Debye_mean_of_the_sound_speeds_in_km/s": 3.08, "highest_sound_speed_in_any_direction_in_km/s": 5.67, "lowest_sound_speed_in_any_direction_in_km/s": 2.68, "acoustic_impedance_of_a_polycrystal_in_MRayl": 49.0, "Debye_temperature_from_the_elastic_constants_in_K": 359, "least_lattice_thermal_conductivity_at_300_K_by_Cahill's_model_in_W/(m_K)": 0.84, "lattice_thermal_conductivity_at_300_K_by_Slack's_formula_in_W/(m_K)": null}, "structure": {"cell": {"a": 5.111}, "sites": [["Nb", "6c", 0.25, 0, 0.5], ["Ge", "2a", 0, 0, 0]], "relaxed_in": "vdW-DF-cx", "starting_structure": "a calculated one from the Materials Project"}, "notes_on_the_results": {"notes": ["Sound, from the elastic constants by VASP's vdW-DF-cx: in a polycrystal 5.61 km/s lengthwise and 2.74 in shear, from a bulk modulus of 188 GPa, a shear modulus of 65.6 GPa and a density of 8.74 g/cm³. Its acoustic impedance is 49.0 MRayl.", "The three waves' speeds in km/s are 5.67, 2.68 and 2.68 along a. Over all directions they range from 2.68 to 5.67.", "Debye temperature: 359 K, from a mean speed of 3.08 km/s, which is over the single crystal's directions and weights the slowest waves most.", "Cahill's model gives 0.84 W/(m K) at 300 K for the conductivity that its lattice would have as a glass, which is roughly the least that it could have.", "In vdW-DF-cx it is a metal, whose electrons carry and scatter heat, so Slack's estimate is left out."]}, "run_times": {"this_calculation": ["The learned potential PET-OMat, finite-difference Hessian to precondition DFT's relaxation, 2 runs (8 atoms): 9 to 10 s each on 4 vCPUs (AMD EPYC).", "VASP, vdW-DF-cx relaxation in a fixed cell for the elastic constants, 2 runs (8 atoms, 13×13×13 k-mesh): 51 min (6 steps) and 62 min (8 steps) on 16 vCPUs.", "Together these used 30 vCPU-hours."]}}